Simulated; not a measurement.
{"formula": "FeCrN2", "space_group": "I-42d", "property": "a calculation that gave no result", "of": {"calculation": "magnetocrystalline anisotropy", "settings": {"functional": "r2SCAN", "self-consistent": false}}, "method": {"name": "magnetocrystalline anisotropy, for the crystal as relaxed in r²SCAN", "program": "dft"}, "notes": ["The remaining notes are on the crystal's structure and ground state.", "r²SCAN can give a metal moments that are too large, or that the real one lacks, and can choose the wrong order."], "structure": {"cell": {"a": 4.426, "c": 8.837}, "sites": [["Fe", "4a", 0, 0, 0], ["Cr", "4b", 0, 0, 0.5], ["N", "8d", 0.2719, 0.25, 0.125]], "relaxed_in": "r²SCAN", "starting_structure": "a calculated one from the Alexandria database"}, "ground_state": {"method": "r²SCAN", "program": "dft", "energy_above_hull_meV_per_atom": 71, "magnetic_order": "ferrimagnetic"}, "notes_on_the_results": {"notes": ["The anisotropy is not settled, since the spins' response to spin–orbit coupling comes out unstable. An unstable response may be the method's fault, or the calculated collinear order may be no minimum."]}, "run_times": {"this_calculation": ["r²SCAN single point with force-theorem magnetic anisotropy, stopped by an error, 3 runs (8 atoms, 432 k-points, spin-polarised): 27 to 43 s each on 16 vCPUs (AMD EPYC), summing to 97 s."]}}